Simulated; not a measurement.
{"formula": "Ba4Ge3S9Cl2", "space_group": "P6_3", "property": "an insulator's quasiparticle gap, as photoemission measures it", "method": {"name": "a repeat of G₀W₀, starting from the crystal as relaxed in r²SCAN+rVV10", "program": "VASP 6.6.1", "settings": {"start": "r²SCAN"}, "as_run": ["VASP couldn't repeat G₀W₀ from r²SCAN. Its runs for the basis gave no result. GW on this cell needed more memory than we give it."], "the_first_calculation_in_general": "One step of many-body perturbation theory corrects a starting functional's band edges for screened exchange and correlation. Excitons, phonons and spin–orbit coupling, which usually lower absorption edges, are left out. Started from r²SCAN it averaged 0.1 eV above 24 simple solids' measured gaps, and started from HSE06 0.3, scattering by 0.2. From r²SCAN, shallow filled d levels left gaps too narrow, by 1.4 eV in CuCl and 0.5 in ZnO, probably partly because our basis is incomplete. Our DFT code calculates the quasiparticle levels. Our own scripts extrapolate them in plane waves and k-points, interpolate the corrections onto the crystal's denser bands, and for heavy atoms may estimate spin–orbit coupling from its effect in r²SCAN."}, "values": {}, "structure": {"cell": {"a": 9.787, "c": 12.058}, "sites": [["Ba", "2b", "1/3", "2/3", 0], ["Ba", "6c", 0.076, 0.3294, 0.6836], ["Ge", "6c", 0.1154, 0.4459, 0.3524], ["S", "6c", 0.0707, 0.7535, 0.9393], ["S", "6c", 0.0863, 0.4241, 0.1738], ["S", "6c", 0.1147, 0.6635, 0.4164], ["Cl", "2a", 0, 0, 0.2196], ["Cl", "2b", "1/3", "2/3", 0.7411]], "relaxed_in": "r²SCAN+rVV10", "starting_structure": "a measured one from the Crystallography Open Database"}, "notes_on_the_results": {"notes": ["VASP couldn't repeat G₀W₀ from r²SCAN. Its runs for the basis gave no result. GW on this cell needed more memory than we give it.", "On its main run's k-points VASP gives 4.57 eV and our DFT code 4.56. VASP's figure is set aside, since the two codes' PAW files differ in so small a basis."]}, "run_times": {"this_calculation": ["VASP, G₀W₀@r²SCAN quasiparticle energies with their ground state (36 atoms, 1 k-point, 2,460 bands, 100 eV screening cutoff): 44 min on 60 vCPUs (AMD EPYC).", "VASP, G₀W₀@r²SCAN quasiparticle energies with their ground state, out of memory (36 atoms, 1 k-point, 165 eV screening cutoff): 1.9 min on 60 vCPUs (Intel Xeon).", "Together these used 46 vCPU-hours."]}}